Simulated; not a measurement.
{"formula": "Sr3PdAl3Si2", "space_group": "P-62m", "property": "electric field gradients and quadrupole couplings", "method": {"name": "r²SCAN", "program": "our DFT code", "known_error": "In our tests on 74 crystals, 83 quadrupole couplings of various elements lay typically 10% from the measured ones, and within 25% four times in five, though small ones can be far off."}, "notes": ["The gradients are for atoms at rest. Vzz is the tensor's principal value of largest size. A coupling is the size of eQVzz/h, for the isotope's tabulated quadrupole moment Q (Stone, IAEA, INDC(NDS)-0833, 2021).", "The gradient at Pd is what is left of large parts that cancel. In our repeats of gradients over 0.3 × 10²¹ V/m² that passed our other checks, our DFT code's and VASP's sizes differed by over a quarter at 3 of 36 sites of Pd and 12 of 55 of Pt."], "caution": "Some of these results are doubtful; see the notes after them.", "structure": {"cell": {"a": 7.139, "c": 4.613}, "sites": [["Sr", "3f", 0.4238, 0, 0], ["Pd", "1a", 0, 0, 0], ["Al", "3g", 0.7704, 0, 0.5], ["Si", "2d", "1/3", "2/3", 0.5]], "relaxed_in": "r²SCAN", "starting_structure": "a calculated one from the Alexandria database"}, "values": {"sites": {"Sr": {"Vzz_1e21_V_per_m2": 2.09, "asymmetry": 0.03, "isotope": "87Sr", "quadrupole_coupling_size_MHz": 15.4, "highest_NQR_line_MHz": 2.57}, "Pd": {"Vzz_1e21_V_per_m2": -1.96, "asymmetry": 0.0, "isotope": "105Pd", "quadrupole_coupling_size_MHz": 31.3, "highest_NQR_line_MHz": 9.38}, "Al": {"Vzz_1e21_V_per_m2": -1.54, "asymmetry": 0.23, "Vzz_axis": "along c", "isotope": "27Al", "quadrupole_coupling_size_MHz": 5.46, "highest_NQR_line_MHz": 1.62}, "Si": {"Vzz_1e21_V_per_m2": -6.69, "asymmetry": 0.0}}}, "ground_state": {"method": "r²SCAN", "program": "our DFT code", "energy_above_hull_meV_per_atom": 116, "magnetic_order": "none"}, "notes_on_the_results": {"notes": ["By Löwdin's projections, Al's p orbital along the axis of Vzz holds 0.82 electrons, and the two across it 0.64 each on average. These counts move charge from anions to cations, so they compare only between sites with like neighbours, and to about 0.03 electron. In our tests an imbalance of under 0.2 electron followed the gradient poorly.", "At Sr, Pd and Si, a coarser mesh of k-points may change the gradient by up to a quarter, or by 0.04 × 10²¹ V/m² where it is small."]}, "run_times": {"this_property": ["Our DFT code, r²SCAN single point with electric field gradients (9 atoms, 2,592 k-points): 9 s on 16 vCPUs (AMD EPYC).", "Our DFT code, r²SCAN single point with electric field gradients (9 atoms, 1,134 k-points): 60 s on 4 vCPUs (Intel Xeon).", "Our DFT code, r²SCAN single point (9 atoms, 539 k-points): 12 s on 4 vCPUs (AMD EPYC).", "Together these used 7.2 vCPU-minutes."]}}